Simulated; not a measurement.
{"formula": "NaGaCr2O8", "space_group": "C2/m", "property": "electronic permittivity and Born charges", "method": {"name": "HSE06 perturbation theory, with the ions held, on the structure from r²SCAN", "program": "dft", "known_error": "In our tests of HSE06 on 19 crystals without moments, the electronic permittivity was typically 2% from the measured one, and at worst 35% too low."}, "notes": ["The indices and the reflectance, at normal incidence, hold well below the gap and above the vibrations, and the polarisability is by Clausius and Mossotti's relation. A single permittivity is a mean over directions, and the single index and the reflectance follow from the mean electronic permittivity. The principal indices are listed lowest first, and the birefringence is their spread.", "Tensors have x along a and y in the plane of a and b, and a Born tensor is that of the atom at its site's listed position, with a row for each direction of the field. An element's sites are numbered in the structure's order.", "The structure's stability wasn't tested in HSE06.", "The remaining notes are on the crystal's structure and ground state.", "The gap in r²SCAN is typically 20 to 30% too narrow, by our tests."], "structure": {"cell": {"a": 8.435, "b": 5.461, "c": 6.819, "beta": 90.57}, "sites": [["Na", "2a", 0, 0, 0], ["Ga", "2c", 0, 0, 0.5], ["Cr", "4i", 0.3624, 0, 0.7254], ["O", "4i", 0.2295, 0, 0.5501], ["O", "4i", 0.281, 0, 0.934], ["O", "8j", 0.026, 0.2474, 0.294]], "relaxed_in": "r²SCAN", "starting_structure": "a calculated one from the Materials Cloud three-dimensional crystals database, as copied in the data set Massive Atomic Diversity"}, "values": {"electronic_permittivity": 3.38, "refractive_index": 1.84, "principal_refractive_indices": [1.771, 1.833, 1.908], "birefringence": 0.137, "reflectance_below_the_gap": 0.087, "electronic_polarisability_Å3_per_formula_unit": 16.6, "electronic_permittivity_tensor": [[3.36, 0, -0.02], [0, 3.64, 0], [-0.02, 0, 3.14]], "born_charges_e": [{"site": "Na", "mean": 1.26, "tensor": [[1.18, 0, 0.3], [0, 1.32, 0], [-0.25, 0, 1.26]]}, {"site": "Ga", "mean": 4.31, "tensor": [[4.55, 0, -1.49], [0, 5.28, 0], [0.99, 0, 3.1]]}, {"site": "Cr", "mean": 3.46, "tensor": [[3.41, 0, 0.45], [0, 3.78, 0], [-0.34, 0, 3.19]]}, {"site": "O1", "mean": -1.57, "tensor": [[-2.55, 0, -1.25], [0, -0.7, 0], [-1.27, 0, -1.45]]}, {"site": "O2", "mean": -1.11, "tensor": [[-0.82, 0, 0.6], [0, -0.41, 0], [0.96, 0, -2.09]]}, {"site": "O3", "mean": -1.78, "tensor": [[-1.45, -1.21, 0.4], [-1.21, -2.98, 0.54], [0.14, 0.5, -0.92]]}]}, "ground_state": {"method": "r²SCAN", "program": "dft", "energy_above_hull_meV_per_atom": 0, "magnetic_order": "none"}, "run_times": {"this_property": ["HSE06 single point (12 atoms, 36 k-points): 22 s on 16 vCPUs (Intel Xeon).", "HSE06 DFPT permittivity and Born charges with their ground state (12 atoms, 36 k-points, further k-points of its own for the field's response): 48 s on 16 vCPUs (Intel Xeon).", "Together these used 19 vCPU-minutes."]}}